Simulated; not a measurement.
{"formula": "Ca8Pd3Pt2", "space_group": "Cmmm", "property": "plasma frequency and Fermi velocity", "method": {"name": "r²SCAN", "program": "The DFT code and BoltzTraP2 26.3.1", "known_error": "In our tests on 28 metals, its plasma frequencies missed the measured ones by 13% in the median and were mostly too high, most of all in the magnets Fe and FeSn, at 1.7 and 2.6 times the measured."}, "notes": ["BoltzTraP2 interpolated the bands from 5488 irreducible k-points. The sums over the Fermi surface are at 300 K, without spin–orbit coupling. The plasma frequency is Drude's, unscreened. All electrons are taken to have one mean free path λ, which isn't calculated. Correlations that make electrons heavier are left out."], "values": {"plasma_frequency_eV": 2.48, "rms_fermi_velocity_1e5_m_per_s": 4.21, "resistivity_times_mean_free_path_1e-16_ohm_m2": 35.9, "lowest_plasma_frequency_eV": 2.27, "highest_plasma_frequency_eV": 2.63, "resistivity_times_mean_free_path_along_best_axis_1e-16_ohm_m2": 32.8, "resistivity_times_mean_free_path_along_worst_axis_1e-16_ohm_m2": 41.5}, "structure": {"cell": {"a": 9.863, "b": 13.97, "c": 4.924}, "sites": [["Ca", "4i", 0, 0.1261, 0], ["Ca", "4i", 0, 0.3736, 0], ["Ca", "8q", 0.2497, 0.1261, 0.5], ["Pd", "2c", 0.5, 0, 0.5], ["Pd", "4g", 0.2554, 0, 0], ["Pt", "4j", 0, 0.2507, 0.5]], "relaxed_in": "r²SCAN", "starting_structure": "a calculated one from the Alexandria database"}, "ground_state": {"method": "r²SCAN", "program": "dft", "energy_above_hull_meV_per_atom": 36, "magnetic_order": "none"}, "notes_on_the_results": {"notes": ["The plasma frequency is 2.63 eV along c, 2.52 along a and 2.27 along b, with a root mean square of 2.48. On their own k-mesh, these sums have 0.35 states per eV and atom at the Fermi level.", "The resistivity times λ is 32.8 × 10⁻¹⁶ Ω m² along c, 34.4 along a and 41.5 along b, with a harmonic mean of 35.9."]}, "run_times": {"this_property": ["r²SCAN single point with band energies, 16 runs (13 atoms, 128 k-points): from 14 s (bands at 48 k-points) to 56 s (bands at 1,097 k-points) on 16 vCPUs (AMD EPYC), summing to 9.2 min.", "BoltzTraP2, band interpolation and Boltzmann transport, 5 runs (13 atoms): from 2 s (6 bands, 48 irreducible k-points) to 24 s (7 bands, 2,000 irreducible k-points) on 4 vCPUs (AMD EPYC), summing to 36 s.", "BoltzTraP2, band interpolation and Boltzmann transport (13 atoms, 7 bands, 5,488 irreducible k-points): 2.5 min on 32 vCPUs (AMD EPYC).", "Together these used 3.8 vCPU-hours."]}}